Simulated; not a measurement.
{"property": "formation energy and charge levels of a defect in a 2D semiconductor or insulator", "host": "monolayer WSSe (Janus 2H)", "formula": "WSSe", "defect": "an adatom of Pt on the S face", "symbol": "Pt_ad", "series": ["Adatoms on the S face, in monolayer WSSe, with what is put in changing", "Monolayers with Pt as an adatom, with the host changing"], "method": "Plane-wave PAW DFT in our DFT code, on a free-standing monolayer that repeats only in its plane, with no symmetry and no vibrations. r²SCAN+rVV10 made 92 rough relaxations in a cell of 48 sites at one k-point, from different sites, remade bonds, random moves and net spins, and from the lowest neutral shapes among 120 relaxations in a learned potential. The search had no starts from the learned potential PET-MAD. In 3,051 other cases its starts gave a neutral form over 0.1 eV (4% of a typical gap) below the other first starts' in 1.0%, and such a form of another defect in 2.4%. That test covered only neutral states. r²SCAN+rVV10 relaxed the lowest few at each charge in the main cell of 108 sites at Γ, and HSE06, which has no dispersion here, relaxed the lowest few of those, and each charge's shape at the next. r²SCAN+rVV10 also tried HSE06's lowest. rev-vdW-DF2 relaxed only r²SCAN+rVV10's lowest, or failing that HSE06's. Each of these three functionals has its own lattice, which is held. Forces were brought under 0.025 eV/Å. The charges from −2 to +2 were tried. The screened hybrid is a single point on HSE06's structure. It is r²SCAN with a share of exact exchange that follows the sheet's calculated screening, from 7% at short range to 100% at long range. Spin–orbit coupling is only in the values that name it, which are single points with any moment along the normal. Each listed charge's lowest state in the main cell was tested by our DFT code's search for lower electronic states. A charged cell is corrected to a lone defect by our own form of the dielectric-slab correction (after Komsa and others, Phys. Rev. X 4, 031044), with r²SCAN+rVV10's static polarisabilities and the far atoms' potentials.", "lab_check_and_known_error": "This kind missed its lab check for levels, sites and ionisation energies, and passed it for the type of doping. The levels were measured by tunnelling in Mo and W dichalcogenides on substrates, while these sheets are free, and are themselves uncertain by 0.1 to 0.35 eV. With spin–orbit shifts added, HSE06's one-electron levels missed 21 measured depths by 0.30 eV on average (14% of the gap, against a mark of 10%), mostly by being shallower, and ordered 87% of clearly different pairs rightly. Its charge transition levels missed 12 by 0.29 eV (15%), the screened hybrid's by 0.27 (14%), and both ordered only 55% rightly. HSE06 had the measured type of doping in 24 of 26 cases, and the site, shape or spin in 10 of 14, some of them measured on thicker crystals, and two hosts' ionisation energies missed by 3% on average. Before doubtful measurements were set aside those were 25 of 29, 10 of 15 and, for three hosts, 6%. No formation energy was checked against a measurement. In r²SCAN+rVV10, and mostly in Mo and W dichalcogenides, a cell about twice as large moved formation energies and levels by 0.02 eV on average (under 1% of the mean energy or gap), though a shallow carrier's can move by 0.2. In that functional VASP repeated 49 formation energies to 0.02 eV on average (0.7% of their mean size), and 99 levels to under 0.01 eV (0.3% of the gap). In 59 cases from across this kind, a search with three times the starts found an HSE06 state that was over 0.1 eV lower (4% of a typical gap) at 10 of 195 charges, by up to 0.85 eV, though at none in a Mo or W dichalcogenide.", "definitions": "A defect counts as named while its guests stay near their sites and no other atom leaves its own by most of a bond. Other defects of the same atoms, such as swaps, weren't searched in full. Charge transition levels are thermodynamic, between the lowest shapes and spins found at each charge, and include the weakly screened energy of charging a sheet in vacuum. Of the band gaps, only the screened hybrid's and G₀W₀'s have that energy too, so a level just beyond another method's edge (a negative depth) can be inside a free sheet's gap. The screened hybrid's depths can be a few tenths of an eV too large, as its gap is mostly wider than G₀W₀'s and lacks spin–orbit coupling. A substrate or a dielectric would narrow the gap, and make donors and acceptors shallower. A carrier spreads over the cell if its mean weight on the outer half of the atoms is over 60% of that on all. A charge that is only such a carrier isn't counted, and a method that doesn't hold a charge has no value for its levels. A defect that is positive at mid-gap acts as a donor, and one that is negative as an acceptor, while a neutral one may still be a deep trap. There two charges are given where a level lies within 0.1 eV, and a neutral defect's spread carrier counts as given up. The screening length is 2π times the in-plane polarisability. One-electron levels are Kohn–Sham eigenvalues above that method's valence band, aligned by the far atoms with no charge correction. They're among the ten bands on either side of the last filled one, less those that spread over the cell. Without spin or spin–orbit coupling each holds two electrons. HSE06's solid reservoirs have r²SCAN+rVV10's cells, which are scaled to its own minimum unless they hold layers, chains or molecules. In a limit that is rich in one of the host's elements, the monolayer sets the other's, and no further compound is considered. A method in which the monolayer is unstable against its elements has no such limits. Heights count from the bent sheet, and nearest atoms are in Å from the defect's middle, with z along the normal. Moments are Hirshfeld's. A small v is a vacancy.", "notes": ["HSE06 suits metals poorly, so its formation energies that rest on metallic Pt are less sure, though the levels don't rest on that. In HSE06, r²SCAN+rVV10 and rev-vdW-DF2 that metal has a cohesion of about 4.9, 6.1 and 5.9 eV an atom.", "In HSE06 the level to the charge +2 lies well inside the valence band, and isn't listed.", "At the charge -1, HSE06 didn't hold a further electron at the defect.", "At the charge -2, HSE06 didn't hold a further electron at the defect."], "host_values": {"vacuum": "Energies count from the mean of the two faces' vacuum levels. In HSE06 that of the S face, at positive z, lies 0.74 eV above the Se face's.", "lattice_constants_Å": {"HSE06": [3.222], "r²SCAN+rVV10": [3.234], "rev-vdW-DF2": [3.238]}, "bonds_in_HSE06_Å": {"W–S": [2.41], "W–Se": [2.52]}, "band_gap_eV": {"HSE06": 2.24, "screened hybrid": 2.76, "r²SCAN+rVV10": 1.85, "rev-vdW-DF2": 1.74, "r²SCAN+rVV10 with spin–orbit coupling": 1.58, "G₀W₀ from r²SCAN, on HSE06's structure": 2.54}, "valence_band_from_the_vacuum_eV": {"HSE06": -5.82, "screened hybrid": -6.12, "r²SCAN+rVV10": -5.67, "rev-vdW-DF2": -5.64, "r²SCAN+rVV10 with spin–orbit coupling": -5.43}, "static_screening_length_in_r²SCAN+rVV10_Å": 41.2, "formation_energy_eV_per_formula_unit": {"HSE06": -2.31, "r²SCAN+rVV10": -2.05, "rev-vdW-DF2": -1.95}}, "formation_energy_when_neutral_eV": {"from fcc Pt": {"HSE06": 2.74, "r²SCAN+rVV10": 3.17, "rev-vdW-DF2": 2.97}}, "energy_released_as_the_free_neutral_atom_joins_the_sheet_eV": {"HSE06": 2.12, "r²SCAN+rVV10": 2.93, "rev-vdW-DF2": 2.93}, "charge_with_the_Fermi_level_at_mid_gap": {"HSE06": "0", "screened hybrid": "0", "r²SCAN+rVV10": "0", "rev-vdW-DF2": "0"}, "charges_stable_within_the_gap": {"HSE06": [0], "screened hybrid": [1, 0]}, "charge_transition_levels": [{"transition": "(+1/0)", "from_the_vacuum_eV": {"HSE06": -5.83, "screened hybrid": -5.86, "r²SCAN+rVV10": -5.82, "rev-vdW-DF2": -5.89, "r²SCAN+rVV10 with spin–orbit coupling": -5.75}, "above_the_valence_band_eV": {"HSE06": -0.01, "screened hybrid": 0.26, "r²SCAN+rVV10": -0.16, "rev-vdW-DF2": -0.25, "r²SCAN+rVV10 with spin–orbit coupling": -0.33}, "below_the_conduction_band_eV": {"HSE06": 2.25, "screened hybrid": 2.51, "r²SCAN+rVV10": 2.01, "rev-vdW-DF2": 2.0, "r²SCAN+rVV10 with spin–orbit coupling": 1.91}}], "agreement_of_the_methods": "HSE06, r²SCAN+rVV10 and rev-vdW-DF2 agree on the sign of the formation energy from the elements, and span 0.43 eV, or 14% of the largest. HSE06, screened hybrid, r²SCAN+rVV10 and rev-vdW-DF2 agree on its charge at mid-gap. From the vacuum, the 4 functionals' (+1/0) levels span 0.07 eV, or 3% of HSE06's gap.", "states": [{"charge": 1, "method": "HSE06", "net_spin_μB": 1, "structure": "One Pt lies 1.25 Å beyond the sheet's outer plane of atoms, in line with a site of W along the normal, with 3 S at 2.34 Å and 1 W at 2.71 Å.", "largest_moments_μB": ["Pt 0.30", "S 0.06", "W 0.06", "W 0.06", "S 0.06", "W 0.06", "W 0.06"], "Bader_charges_e": ["Pt +0.12"], "one_electron_levels_in_the_gap_eV": {"HSE06": ["2.09: up, empty, 42% on W, 29% on Pt, 18% on S, 11% on Se", "2.17: up, empty, 73% on W, 10% on S, 9% on Pt, 9% on Se", "0.53: down, empty, 39% on W, 30% on S, 23% on Pt, 8% on Se"], "r²SCAN+rVV10 with spin–orbit coupling": ["0.02: empty", "1.40: empty", "1.47: empty"]}, "charge_correction_eV": 0.83, "nearest_atoms": ["Pt 0.00 0.00 2.92", "S -1.72 -0.99 1.68", "S 1.72 -0.99 1.68", "S 0.00 1.99 1.68", "W 0.00 0.00 0.21"]}, {"charge": 0, "method": "HSE06", "net_spin_μB": 0, "structure": "One Pt lies 1.20 Å beyond the sheet's outer plane of atoms, in line with a site of W along the normal, with 3 S at 2.31 Å and 1 W at 2.68 Å.", "Bader_charges_e": ["Pt +0.01"], "one_electron_levels_in_the_gap_eV": {"HSE06": ["0.08 (×2): filled, 52% on W, 19% on Pt, 17% on S, 12% on Se", "0.17: filled, 42% on W, 29% on S, 20% on Pt, 9% on Se"], "r²SCAN+rVV10 with spin–orbit coupling": ["0.09 (×2): filled"]}, "nearest_atoms": ["Pt 0.00 0.00 2.87", "S 0.00 2.00 1.71", "S -1.73 -1.00 1.71", "S 1.74 -1.00 1.71", "W 0.00 0.00 0.19"]}], "lowest_neutral_shapes_of_the_search": [{"method": "r²SCAN+rVV10, roughly, in the small cell", "above_the_lowest_eV": 0.0, "net_spin_μB": 0, "structure": "One Pt lies 1.17 Å beyond the sheet's outer plane of atoms, in line with a site of W along the normal, with 3 S at 2.30 Å and 1 W at 2.67 Å."}, {"method": "r²SCAN+rVV10, roughly, in the small cell", "above_the_lowest_eV": 0.36, "net_spin_μB": 0, "structure": "One Pt lies 2.02 Å beyond the sheet's outer plane of atoms, in line with a site of S along the normal, with 1 S at 2.06 Å."}, {"method": "r²SCAN+rVV10, roughly, in the small cell", "above_the_lowest_eV": 0.69, "net_spin_μB": 0, "structure": "One Pt lies 1.42 Å beyond the sheet's outer plane of atoms, in a hollow, with 3 S at 2.32, 2.34 and 2.36 Å and 3 W at 3.48 (×2) and 3.50 Å."}], "run_times": ["r²SCAN+rVV10 single point in our DFT code (48 atoms): 16 s on 4 vCPUs (AMD EPYC).", "r²SCAN+rVV10 rough relaxations of the search, up to eight in turn, in our DFT code, 17 runs (49 atoms): 96 to 2,746 s each on 4 vCPUs (AMD EPYC 9755).", "relaxations with a learned potential, and not DFT (49 atoms): 3 s on one shared H100.", "r²SCAN+rVV10 single point in our DFT code, 5 runs (108 to 109 atoms): 44 to 225 s each on 16 vCPUs (AMD EPYC, AMD EPYC 9755).", "r²SCAN+rVV10 relaxation in our DFT code, 11 runs (109 atoms): 114 to 534 s each on 16 vCPUs (AMD EPYC 9755, Intel Xeon 6975P-C).", "HSE06 single point in our DFT code (108 atoms): 14 s on one H200.", "HSE06 relaxation in our DFT code, 5 runs (109 atoms): 13 to 25 s each on one H100.", "HSE06 search for a lower electronic state in our DFT code, 3 runs (109 atoms): 39 to 62 s each on one H100.", "r²SCAN+rVV10 search for a lower electronic state in our DFT code, 3 runs (109 atoms): 438 to 1,034 s each on 16 vCPUs (AMD EPYC 9755, Intel Xeon 6975P-C).", "screened hybrid single point in our DFT code (108 atoms): 29 s on one H200.", "screened hybrid single point with a search for a lower electronic state in our DFT code, 3 runs (109 atoms): 52 to 120 s each on one H100.", "rev-vdW-DF2 single point in our DFT code (108 atoms): 26 s on 16 vCPUs (AMD EPYC).", "rev-vdW-DF2 relaxation with a search for a lower electronic state in our DFT code, 3 runs (109 atoms): 114 to 263 s each on 16 vCPUs (AMD EPYC 9755).", "r²SCAN+rVV10 spin–orbit single point in our DFT code (108 atoms): 13 s on one H200.", "r²SCAN+rVV10 spin–orbit single point with a search for a lower electronic state in our DFT code, 3 runs (109 atoms): 25 to 44 s each on one H100."]}